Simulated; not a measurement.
{"formula": "Sn3I4Br2", "space_group": "P-3m1", "property": "relaxed structure and formation energy", "method": {"name": "r²SCAN+rVV10", "program": "our DFT code", "known_error": "On layered crystals in our tests, it missed measured formation enthalpies by 0.08 eV per atom and volumes by 1.9% on average. Its competing phases and elements may have used any of our builds. Put on one zero, their energies agreed within 0.13 meV per atom in nine of ten, but about one magnetic run in fifty ended in another state."}, "notes": ["A learned potential took the relaxation's first steps, and DFT finished it. No distortion of lower symmetry was looked for, except any that an order of spins or orbitals brings, so the crystal may be unstable against one.", "The values with spin–orbit coupling rest on a further run, with no atom moved. All the others leave it out. In our tests on six compounds, our DFT code and VASP differed by 0.01 eV per atom on average in the coupling's effect on the formation energy.", "The hull is built from a list of measured and predicted phases of these elements, in the same method. Most of those were relaxed by a learned potential and then loosely by DFT, which in a few left the potential's cell as it was.", "A label such as Sn1 counts that element's sites, in the structure's order.", "Our list of phases has no other structure of this formula, so none was compared.", "The gap of a halide in r²SCAN+rVV10 is typically 25 to 35% too narrow, by our tests.", "With spin–orbit coupling a gap in r²SCAN+rVV10 is usually too narrow, so it needn't be nearer the real one than the gap without."], "structure": {"cell": {"a": 4.428, "c": 20.394}, "sites": [["Sn", "1a", 0, 0, 0], ["Sn", "2d", "1/3", "2/3", 0.3239], ["I", "2d", "1/3", "2/3", 0.0924], ["I", "2d", "1/3", "2/3", 0.5829], ["Br", "2c", 0, 0, 0.2469]], "relaxed_in": "r²SCAN+rVV10", "before_relaxation": {"source": "a calculated one from the Open Quantum Materials Database", "space_group": "P-3m1", "cell": {"a": 4.476, "c": 21.463}, "sites": [["Sn", "1a", 0, 0, 0], ["Sn", "2d", "1/3", "2/3", 0.3264], ["I", "2d", "1/3", "2/3", 0.0882], ["I", "2d", "1/3", "2/3", 0.5847], ["Br", "2c", 0, 0, 0.2525]]}}, "values": {"formation_energy_eV_per_atom": -0.606, "energy_above_hull_meV_per_atom": 27, "cohesive_energy_eV_per_atom": 2.74, "band_gap_eV": 1.87, "gap_is_direct": false, "least_direct_gap_eV": 1.89, "density_g_per_cm3": 4.91, "volume_Å3_per_atom": 38.48, "magnetic_order": "none", "formation_energy_with_spin_orbit_eV_per_atom": -0.589, "band_gap_with_spin_orbit_eV": 1.73, "least_direct_gap_with_spin_orbit_eV": 1.73, "dimensions_of_bonding": 2, "is_polar": false, "nearest_neighbours_Å": {"Sn–Br": 3.0, "Sn–I": 3.18}, "neighbours": {"Sn1": "6 I at 3.18 Å [SnI₆ octahedron]", "Sn2": "3 Br at 3.00 Å and 3 I at 3.19 Å [SnBr₃I₃ octahedron, angles 88 to 95°]", "I1": "3 Sn at 3.18 Å", "I2": "3 Sn at 3.19 Å", "Br": "3 Sn at 3.00 Å"}, "lowest_mixture_of_other_formulas": [{"formula": "SnIBr", "space_group": "Pnma", "share_of_atoms": 0.667, "formation_energy_eV_per_atom": -0.689, "structure_is_from": "the Materials Project"}, {"formula": "SnI2", "space_group": "P3m1", "share_of_atoms": 0.333, "formation_energy_eV_per_atom": -0.523, "structure_is_by_analogy": true}], "energy_above_that_mixture_meV_per_atom": 27}, "notes_on_the_results": {"notes": ["Through its 6 I, Sn1 shares edges with 6 Sn. Through its 3 I and 3 Br, Sn2 shares edges with 6 Sn.", "The strongest bonds, judged by their lengths, form layers, and the shortest contact between those is I–Br at 4.06 Å.", "The formation energy is relative to grey Sn, solid I₂ and solid Br₂.", "No moments survive from a start with parallel spins.", "The band gap is indirect, from a point near k = (0.07, 0.07, 0.49) to A. At their nearest, the two edges' k-points lie 0.19 Å⁻¹ apart. The least direct gap lies at A. Here k is in the reciprocal axes of the conventional cell."]}, "run_times": {"relaxation_and_ground_state": ["The learned potential PET-MAD, first guess at the structure, which DFT may not use (9 atoms): 12 s on 4 vCPUs (AMD EPYC).", "Our DFT code, r²SCAN+rVV10 single point, 2 runs (9 atoms): 7 s (25 k-points) and 17 s (36 k-points, spin-polarised) on 4 vCPUs (Intel Xeon).", "Our DFT code, r²SCAN+rVV10 relaxation (9 atoms, 36 k-points, 7 steps): 23 s on 4 vCPUs (Intel Xeon).", "Our DFT code, r²SCAN+rVV10 relaxation (9 atoms, 144 k-points, 2 steps): 5 s on 16 vCPUs (Intel Xeon).", "Our DFT code, r²SCAN+rVV10 single point with band energies (9 atoms, 36 k-points, bands at 51 k-points): 8 s on 16 vCPUs (Intel Xeon).", "Our DFT code, r²SCAN+rVV10 single point with band energies, 3 runs (9 atoms, 36 k-points): from 14 s (bands at 18 k-points) to 16 s (bands at 19 k-points) on 4 vCPUs (Intel Xeon), summing to 44 s.", "Our DFT code, r²SCAN+rVV10+SOC single point with band energies, 2 runs (9 atoms, 25 k-points): 10 s (bands at 11 k-points) and 18 s (with a search for the band edges over many further k-points) on 16 vCPUs (Intel Xeon).", "Together these used 18 vCPU-minutes."]}}